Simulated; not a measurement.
{"formula": "Hf6Ru5Rh", "space_group": "Immm", "property": "Bader charges", "method": {"name": "r²SCAN, with Bader's analysis of the density", "program": "our DFT code", "known_error": "In our tests on over 100 crystals, our DFT code's and VASP's mean charges of an element differed by 0.01 e in the median, and by about 0.3 e at most, in perchlorates, where our DFT code's match a calculation with all the electrons."}, "notes": ["A Bader charge is not an oxidation state: in a salt it's usually smaller, and in an alloy it also counts how the atoms share the space.", "Our own script averages the atoms' charges, and gives any maximum of the density on a bond between two like atoms of a non-metal or metalloid to those atoms.", "Electrons between the atoms, as in an electride, count as an atom's unless the density has a maximum there.", "The values leave out spin–orbit coupling."], "values": {"mean_charges_e": {"Hf": 1.58, "Ru": -1.57, "Rh": -1.58}, "mean_basin_volumes_Å3": {"Hf": 12.9, "Ru": 20.9, "Rh": 20.7}}, "structure": {"cell": {"a": 4.565, "b": 6.49, "c": 13.689}, "sites": [["Hf", "4g", 0, 0.2477, 0], ["Hf", "8l", 0, 0.2511, 0.3328], ["Ru", "2b", 0, 0.5, 0.5], ["Ru", "4i", 0, 0, 0.1665], ["Ru", "4j", 0.5, 0, 0.3336], ["Rh", "2c", 0.5, 0.5, 0]], "relaxed_in": "r²SCAN", "starting_structure": "a calculated one from the Alexandria database"}, "ground_state": {"method": "r²SCAN", "program": "our DFT code", "energy_above_hull_meV_per_atom": 17, "magnetic_order": "none"}, "run_times": {"this_property": ["Our DFT code, r²SCAN single point with Bader charges (12 atoms, 480 k-points): 15 s on 16 vCPUs (AMD EPYC)."]}}